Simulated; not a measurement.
{"material": "amorphous Sb₃₉Ge₂₁Se₄₀", "family": "infrared chalcogenide glasses", "design": {"base": "Se", "second": "Sb", "second_percent": 39, "third": "Ge", "third_percent": 21, "fourth": null, "fourth_percent": 0}, "nominal_atomic_percent": {"Ge": 21.0, "Sb": 39.0, "Se": 40.0}, "method": "One cell of this glass, which learned potentials quenched from the melt and DFT then relaxed. One cell's values scatter about the glass's. The melts were cooled under a load, which was chosen to bring six trial glasses near their measured densities. So fast a quench leaves more disorder than a real glass has, and the composition may really crystallise or unmix. VASP then calculated the cells in r²SCAN+rVV10 at one k-point, without spin. A cell counts as relaxed if no force is over 0.15 eV/Å. A learned potential proposes how the ions follow a strain or a field, and directions in which it slides are pinned. That can leave one cell's modulus a fifth too high. The moduli are Voigt's averages, an upper bound. Neighbours are counted within 0.4 Å of the sum of their covalent radii but not across four-membered rings, and their means are over the atoms. The mean bond length averages each kind of bond's median. The formation energy is from the elements' crystals and molecules, whose runs had their own cutoff and k-meshes, with no correction. The electrons' responses are plain r²SCAN's. The spectrum is of independent electrons on a finer mesh, with the empty bands raised by HSE06's shift. Tauc's line is fitted where α is 100,000 to 400,000 per cm. The index is at 1550 nm, from that spectrum alone. The index leaves out the defects' absorption, below the Tauc gap or under 0.25 eV in r²SCAN. A nearly gapless cell's index can be a fifth from the others'.", "check_against_measurements": {"summary": "Against measurements on chalcogenide films and glasses, this method's mean error, and its root-mean-square error in a change, were: density 3% low and 4% (32 cases, and 1 with no value); Young's modulus 14% low and 20% (32 cases); index 7% high and 11% (18 cases); dielectric constant κ 4% high and 24% (8 cases, and 2 with no value); Tauc gap 22% low and 29% (27 cases). Over amorphous materials of all sorts, they were 1% high and 2% for 50 bond lengths, and 1% high and 13% for 53 coordination numbers. Between like materials the Tauc gap did no better than predicting no change. There were too few cases to judge dielectric constant κ. No formation energy or thermal conductivity was compared.", "properties": {"density": {"bar": "met", "least_change_taken_as_resolved": "10%"}, "Young's modulus": {"bar": "missed, with an error in a change of 20%, against a bar of 13% and 44% for predicting no change", "least_change_taken_as_resolved": "22%"}, "refractive index": {"bar": "missed, with an error in a change of 11%, against a bar of 3.5% and 22% for predicting no change", "least_change_taken_as_resolved": "13%"}, "mean bond length": {"bar": "missed, with an error in a change of 2.7% among films, against a bar of 2% and 22% for predicting no change", "least_change_taken_as_resolved": "4%"}, "mean coordination number": {"bar": "missed, with an error in a change of 13% (15% among films), against a bar of 10% and 69% for predicting no change", "least_change_taken_as_resolved": "17%"}}, "failed": {"Tauc gap, between like materials": "an error in a change of 29%, against a bar of 9% and 24% for predicting no change"}}, "atoms_in_the_cell": {"Ge": 21, "Sb": 40, "Se": 41}, "density_g_per_cm3": 5.272, "youngs_modulus_gpa": 23.546, "mean_coordination": 2.863, "mean_bond_length_angstrom": 2.627, "formation_energy_ev_per_atom": -0.068, "static_dielectric_constant": 23.863, "refractive_index": 3.987, "tauc_gap_ev": 0.821, "bulk_modulus_gpa": 18.993, "shear_modulus_gpa": 9.102, "electronic_dielectric_constant": 13.487, "hse06_gap_between_levels_at_gamma_ev": 0.652, "failures": [], "structure_from_the_learned_potential": {"cubic_cell_side_angstrom": 14.372, "positions_angstrom": {"Ge": [[8.045, 1.635, 2.577], [9.587, 5.386, 13.713], [6.601, 4.843, 3.632], [0.59, 9.309, 6.525], [10.573, 12.668, 5.441], [10.212, 4.943, 1.704], [2.994, 13.186, 2.597], [13.378, 8.717, 3.243], [0.644, 6.861, 3.511], [5.191, 0.482, 0.208], [7.847, 7.756, 5.529], [11.614, 7.089, 5.933], [6.317, 5.085, 7.58], [2.046, 11.232, 7.421], [2.759, 2.35, 12.76], [13.598, 4.878, 3.094], [11.423, 2.303, 12.312], [10.395, 2.446, 1.806], [2.541, 13.318, 6.073], [0.296, 1.84, 10.648], [12.578, 4.898, 5.303]], "Sb": [[11.792, 1.482, 3.848], [0.748, 5.866, 13.39], [13.376, 12.359, 1.698], [7.2, 6.524, 13.471], [7.885, 11.028, 8.925], [3.267, 5.858, 11.901], [1.961, 3.691, 0.54], [6.431, 5.56, 10.785], [3.58, 14.157, 9.56], [10.361, 12.331, 9.41], [10.311, 0.436, 7.868], [0.613, 4.573, 6.453], [7.825, 8.103, 10.068], [4.636, 9.38, 10.029], [12.298, 4.215, 9.014], [2.876, 10.276, 3.984], [10.777, 10.272, 12.124], [7.879, 10.421, 5.549], [8.941, 3.164, 12.429], [2.734, 7.252, 9.419], [8.888, 4.372, 9.848], [0.018, 2.361, 2.794], [13.421, 9.632, 0.749], [4.22, 5.43, 1.082], [1.96, 7.178, 1.245], [10.698, 8.869, 0.211], [6.397, 12.255, 2.622], [5.132, 8.938, 0.862], [2.443, 9.981, 1.098], [2.422, 7.648, 5.371], [11.58, 6.801, 12.701], [6.438, 11.328, 14.306], [8.931, 13.822, 11.37], [12.747, 13.274, 13.346], [5.692, 13.085, 7.873], [10.425, 6.897, 10.09], [12.783, 8.445, 7.992], [4.762, 2.223, 6.321], [8.766, 10.588, 2.782], [2.489, 10.552, 11.536]], "Se": [[10.517, 12.487, 3.063], [1.563, 12.334, 9.525], [3.858, 1.156, 2.026], [9.462, 6.622, 6.898], [14.028, 2.639, 7.933], [5.828, 7.295, 6.629], [1.251, 0.529, 12.578], [2.452, 3.378, 10.649], [5.486, 9.89, 3.65], [0.896, 8.769, 10.535], [5.123, 1.992, 12.756], [12.351, 13.761, 6.559], [3.951, 4.39, 7.484], [11.15, 8.087, 3.829], [6.2, 1.377, 8.332], [7.511, 0.16, 0.635], [1.38, 12.821, 0.732], [14.01, 10.537, 4.682], [13.961, 6.279, 8.943], [8.712, 14.049, 5.909], [10.37, 10.568, 6.494], [1.614, 2.861, 4.764], [13.17, 3.864, 11.571], [2.386, 0.89, 7.53], [11.915, 0.563, 10.788], [6.791, 12.216, 10.976], [6.994, 3.702, 1.6], [1.22, 13.796, 4.209], [4.826, 13.408, 5.405], [13.279, 11.014, 11.991], [7.854, 8.891, 12.521], [7.91, 6.806, 3.335], [10.892, 3.252, 5.533], [4.369, 12.796, 13.68], [4.273, 5.257, 3.67], [4.252, 10.375, 7.502], [10.104, 12.552, 13.448], [12.058, 1.575, 0.154], [7.202, 3.618, 5.571], [12.524, 5.638, 1.152], [4.072, 8.387, 12.748]]}}, "structure_relaxed_by_dft": {"cubic_cell_side_angstrom": 14.478, "positions_angstrom": {"Ge": [[8.144, 1.667, 2.451], [9.646, 5.562, 14.028], [6.524, 4.786, 3.579], [0.506, 9.387, 6.565], [10.719, 12.606, 5.367], [10.373, 5.103, 1.94], [2.984, 13.277, 2.516], [13.399, 8.776, 3.208], [0.604, 6.947, 3.536], [5.25, 0.392, 0.163], [7.877, 7.687, 5.647], [11.68, 7.118, 5.939], [6.394, 5.04, 7.69], [1.964, 11.3, 7.552], [2.849, 2.319, 12.708], [13.74, 4.9, 3.138], [11.537, 2.433, 12.429], [10.478, 2.569, 1.665], [2.478, 13.4, 6.222], [0.235, 2.173, 10.56], [12.708, 4.926, 5.347]], "Sb": [[11.826, 1.515, 3.766], [0.827, 6.008, 13.354], [13.468, 12.551, 1.662], [7.24, 6.668, 13.527], [7.699, 11.451, 9.01], [3.435, 5.984, 12.087], [1.74, 3.609, 0.311], [6.624, 5.619, 10.78], [3.321, 14.213, 9.949], [10.304, 12.575, 9.362], [10.471, 0.45, 7.677], [0.658, 4.543, 6.548], [7.896, 8.147, 9.985], [4.672, 9.473, 10.1], [12.291, 4.529, 9.075], [2.859, 10.323, 4.101], [10.833, 10.58, 12.166], [7.978, 10.362, 5.689], [9.086, 3.317, 12.724], [2.786, 7.32, 9.607], [9.114, 4.356, 10.101], [0.017, 2.356, 2.935], [13.526, 9.782, 0.724], [4.044, 5.267, 1.086], [1.933, 7.218, 1.25], [10.78, 9.162, 0.159], [6.445, 12.293, 2.786], [5.215, 8.922, 1.082], [2.553, 10.02, 1.208], [2.369, 7.722, 5.426], [11.626, 6.983, 12.905], [6.519, 11.313, 0.117], [9.127, 14.187, 11.374], [12.905, 13.476, 13.395], [5.584, 13.269, 8.037], [10.543, 6.957, 10.244], [12.818, 8.508, 8.037], [5.004, 2.195, 6.277], [8.733, 10.509, 2.896], [2.545, 10.475, 11.784]], "Se": [[10.623, 12.279, 2.997], [1.474, 12.295, 9.721], [3.96, 1.102, 2.003], [9.55, 6.51, 6.905], [13.973, 2.699, 8.075], [5.878, 7.289, 6.834], [1.678, 0.29, 12.214], [2.462, 3.503, 10.665], [5.486, 9.917, 3.782], [0.907, 8.748, 10.758], [5.213, 1.937, 12.808], [12.511, 13.732, 6.443], [4.07, 4.252, 7.516], [11.173, 8.096, 3.812], [6.56, 1.257, 8.198], [7.583, 0.105, 0.554], [1.275, 13.274, 0.671], [14.06, 10.577, 4.668], [14.146, 6.399, 8.861], [8.889, 14.063, 5.77], [10.438, 10.578, 6.595], [1.557, 2.684, 4.985], [13.129, 4.136, 11.607], [2.412, 0.843, 7.739], [11.888, 0.782, 10.789], [7.01, 12.472, 11.274], [7.043, 3.747, 1.509], [1.251, 13.797, 4.251], [4.784, 13.315, 5.539], [13.342, 11.197, 12.003], [7.909, 8.985, 12.46], [7.692, 6.864, 3.397], [11.051, 3.229, 5.582], [4.425, 12.735, 13.866], [4.157, 5.005, 3.671], [4.174, 10.406, 7.662], [10.26, 12.883, 13.484], [12.294, 1.694, 0.112], [7.267, 3.585, 5.507], [12.706, 5.554, 1.122], [4.184, 8.451, 12.957]]}}, "run_times": ["melt and quench on a learned NEP in LAMMPS, and an anneal on PET-MAD-S 1.6, 6 runs (98 to 102 atoms): 1,108 to 1,361 s each on 4 vCPUs (AMD EPYC).", "r²SCAN+rVV10 relaxation in VASP, 6 runs (98 to 102 atoms): 443 to 3,405 s each on 16 vCPUs (AMD EPYC, Intel Xeon).", "r²SCAN response to a field in VASP, 4 runs (98 to 102 atoms): 1,891 to 5,380 s each on 16 vCPUs (AMD EPYC).", "r²SCAN+rVV10 force constants in VASP, 4 runs (98 to 102 atoms): 525 to 685 s each on 16 vCPUs (AMD EPYC, Intel Xeon).", "r²SCAN+rVV10 elastic constants in VASP, 6 runs (98 to 102 atoms): 970 to 2,242 s each on 16 vCPUs (AMD EPYC, Intel Xeon).", "HSE06 levels in VASP, 4 runs (98 to 102 atoms): 185 to 273 s each on 16 vCPUs (AMD EPYC, Intel Xeon).", "r²SCAN optical spectrum in VASP, 4 runs (98 to 102 atoms): 380 to 731 s each on 16 vCPUs (AMD EPYC, Intel Xeon)."]}